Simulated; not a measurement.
{"formula": "SrThBr6", "space_group": "Pmma", "property": "band gap", "method": {"name": "HSE06, without phonons or spin–orbit coupling, but for the values that name the coupling", "program": "dft", "known_error": "In our tests on 150 semiconductors to which it gave 1 to 4 eV, HSE06 missed the measured gap by 0.3 eV on average, and was up to about 1 eV too narrow in ionic ones."}, "notes": ["The change that spin–orbit coupling makes to the gap is from HSE06 made self-consistent with it.", "In our tests on 16 gaps under 4 eV, HSE06 with the coupling was 0.2 eV narrower than measured on average, and it can be 1 eV narrower in an ionic crystal."], "values": {"band_gap_eV": 3.81, "gap_type": "direct", "valence_top_at": "Γ", "conduction_bottom_at": "Γ", "least_direct_gap_eV": 3.81, "band_gap_with_spin_orbit_eV": 3.68, "least_direct_gap_with_spin_orbit_eV": 3.68}, "structure": {"cell": {"a": 9.215, "b": 4.387, "c": 11.785}, "sites": [["Sr", "2e", 0.25, 0, 0.2379], ["Th", "2f", 0.25, 0.5, 0.7657], ["Br", "2e", 0.25, 0, 0.592], ["Br", "2f", 0.25, 0.5, 0.0487], ["Br", "4i", 0.0672, 0, 0.8638], ["Br", "4j", 0.0491, 0.5, 0.3483]], "relaxed_in": "r²SCAN+rVV10", "starting_structure": "a calculated one from the Materials Project"}, "ground_state": {"method": "r²SCAN+rVV10", "program": "dft", "energy_above_hull_meV_per_atom": 32, "band_gap_eV": 2.86, "band_gap_with_spin_orbit_eV": 2.69, "magnetic_order": "none"}, "run_times": {"this_property": ["HSE06 single point with band energies (16 atoms, 30 k-points, bands at 6 k-points): 25 s on 32 vCPUs (AMD EPYC).", "HSE06 single point (16 atoms, 8 k-points): 10 s on 16 vCPUs (AMD EPYC).", "HSE06+SOC single point (16 atoms, 8 k-points): 49 s on 16 vCPUs (AMD EPYC).", "Together these used 29 vCPU-minutes."]}}